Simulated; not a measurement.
{"material": "P6₃/mcm Ti₅Si₃(0001) on Pm-3m AuZn(111)", "family": "joints between two conductors", "design": {"substrate": "AuZn", "film": "Ti5Si3", "fit": 1}, "method": "One abrupt interface between two stoichiometric slabs in vacuum, at 0 K, with the film strained to the substrate. Indices are on the axes of each space group's standard setting. Each crystal was relaxed beforehand in r²SCAN+rVV10 in VASP. The learned potential PET-MAD ranked its faces and endings, and with D3 chose the arrangement, and but for magnetic metals and some other magnets set the film's thinning and inner displacements and each slab's far face, which DFT holds as they are. r²SCAN+rVV10 in our DFT code (PAW, 480 eV, dipole correction) relaxed up to 6 Å on each side of the interface, and the same atoms of each slab alone, for up to three pairs of endings. The values are those of the pair with the highest work of separation less the cost of its two cuts, which is the potential's less what the bare slabs gain in DFT.", "check_against_measurements": {"summary": "The works were compared with published values for 30 pairs. The 6 pairs of solid elements, whose values rest on estimated surface energies, were 0.27 J/m² off (root mean square), but the 24 of a metal on a carbide, nitride or boride, mostly measured as liquid drops and then raised by 28% (the median by which the solid metals' calculated surface energies exceed their liquids' measured surface tensions), were 1.3 J/m² too high on average, and their differences hardly beat predicting none (1.15 against 1.26 J/m²). The work functions of 41 faces, nearly all of elements, were 0.31 eV off, and 0.11 eV too low on average. Works between other compounds, and the distance, are unchecked. About a fifth of the library was added after this comparison: most of its magnets, ordered alloys and semimetals, every crystal of over 24 atoms, and those with Pr, Nd or a noble gas.", "properties": {"work of separation": {"bar": "missed, with an error in a change of 1.18 J/m², against a bar of 0.45 and 1.44 for predicting no change", "least_change_taken_as_resolved": "1.45 J/m²"}, "contact potential": {"bar": "missed, with an error in a change of 0.41 eV, against a bar of 0.30 and 0.82 for predicting no change", "least_change_taken_as_resolved": "0.45 eV"}}}, "warnings": ["Nothing tests how far the two crystals would react in time, or whether this interface could be grown. Other faces, endings or oxygen contents can give very different values."], "substrate": {"formula": "AuZn", "space_group": "Pm-3m", "lattice_lengths_A": [3.14, 3.14, 3.14], "face": "(111)", "cells_in_the_ending": 1, "outer_planes_before_relaxing": "Au, Zn at 0.9 Å, Au at 1.8 Å, Zn at 2.7 Å", "on_the_relaxed_bare_face": "each element's outermost atom lies at a depth of 0.0 Å for Au and 0.4 Å for Zn", "bare_work_function_eV": 4.64}, "film": {"formula": "Ti5Si3", "space_group": "P6_3/mcm", "lattice_lengths_A": [7.44, 7.44, 5.104], "face": "(0001)", "cells_in_the_ending": 1, "outer_planes_before_relaxing": "Ti₂, Ti₃Si₃ at 1.3 Å, Ti₂ at 2.6 Å", "on_the_relaxed_bare_face": "each element's outermost atom lies at a depth of 0.0 Å for Ti and 1.1 Å for Si", "note": "The lattice lengths are the unstrained crystal's, and the bare levels the strained film's.", "bare_work_function_eV": 3.03}, "fit": "1 cell of Ti₅Si₃(0001) on 3 of AuZn(111), with [11-20] along [1-21], in 51.2 Å² and 82 atoms; the film is strained by +3.4% and +3.4% in the plane and −1.2% along its normal", "values": {"work_of_separation_J_per_m2": 3.73, "shortest_distance_across_A": 2.47, "contact_potential_eV": -1.6}, "standard_errors": {"work_of_separation_J_per_m2": 0.01, "contact_potential_eV": 0.09, "shortest_distance_across_A": 0.01}, "definitions": {"work_of_separation_J_per_m2": "The energy to part the interface into two relaxed slabs, with the film still strained.", "shortest_distance_across_A": "The shortest distance between an atom of the substrate and one of the film.", "contact_potential_eV": "The film's work function less the substrate's, on the bare faces that join.", "standard_errors": "Rough allowances for tied endings, a field in a slab, charge in r²SCAN's bands or a semimetal's gap on the k-mesh. They aren't statistical, and leave out the method's own error."}, "search": ["the learned potential PET-MAD, with D3's dispersion, relaxed 96 placings of 6 pairs of endings, and has a work of separation of 3.87 J/m² for this one", "AuZn ends, before relaxing and in one cell of its face, in Au, Zn at 0.9 Å, Au at 1.8 Å, Zn at 2.7 Å", "Ti₅Si₃ ends, before relaxing and in one cell of its face, in Ti₂, Ti₃Si₃ at 1.3 Å, Ti₂ at 2.6 Å"], "other_endings": ["in the same DFT with AuZn ending in Zn, Au at 0.9 Å, Zn at 1.8 Å, Au at 2.7 Å, which ranks 0.01 J/m² behind: contact potential −1.43 eV and work of separation 3.72 J/m², with a bare work function of 4.46 eV for AuZn and Si–Zn nearest across (its joined cell's furthest atom, of Zn, moved 0.69 Å)", "in the same DFT with AuZn ending in Zn, Au at 0.9 Å, Zn at 1.8 Å, Au at 2.7 Å and Ti₅Si₃ ending in Ti, Ti₃Si₃ at 1.3 Å, Ti₂ at 2.6 Å (the cut goes through a plane of Ti₂, and leaves it partly filled, with Ti), which ranks 0.77 J/m² behind: contact potential −1.07 eV and work of separation 2.98 J/m², with a bare work function of 4.46 eV for AuZn, a bare work function of 3.39 eV for Ti₅Si₃ and Si–Zn nearest across (its joined cell's furthest atom, of Zn, moved 0.69 Å)", "another pair of endings ties with the first, in this ranking or in the potential's alone, so its values could have come first"], "bonding": "shortest distance across 2.47 Å (Si–Au, the film's atom first); contacts within 1.17 times their covalent radii and 0.7 Å of both atoms' shortest: Si–Au 5.9 per nm² at 2.47 Å, Ti–Au 27.3 per nm² at 2.71–3.03 Å, Ti–Zn 17.6 per nm² at 2.87–3.02 Å", "structure": {"cell_A": [[0.0, 7.691, 0.0], [-6.661, -3.846, 0.0], [0.0, 0.0, 38.4]], "symbols": "Zn Au Zn Au Zn Au Zn Au Zn Au Zn Au Zn Au Zn Au Zn Au Zn Au Zn Au Zn Au Zn Au Zn Au Zn Au Zn Au Zn Au Zn Au Zn Au Zn Au Zn Au Ti Ti Ti Si Si Si Ti Ti Ti Ti Ti Si Si Si Ti Ti Ti Ti Ti Si Si Si Ti Ti Ti Ti Ti Si Si Si Ti Ti Ti Ti Ti Si Si Si Ti Ti", "substrate_atoms": 42, "positions_from_the_learned_potential_A": [[-2.22, 1.28, 7.4], [-4.44, -0.0, 7.98], [-4.44, 2.56, 8.73], [-2.22, 1.27, 10.04], [-4.44, -0.0, 10.76], [-4.44, 2.56, 11.66], [-2.22, 1.28, 12.63], [-4.44, -0.0, 13.54], [-4.44, 2.57, 14.29], [-2.23, 1.29, 15.34], [-4.45, -0.01, 16.26], [-4.45, 2.57, 16.89], [-1.94, 1.13, 18.2], [-4.45, 0.61, 18.94], [-4.44, 5.12, 7.4], [-6.66, 3.84, 7.98], [-6.66, -1.29, 8.73], [-4.44, 5.12, 10.04], [-0.0, 7.69, 10.76], [-0.0, 2.56, 11.66], [-4.44, 5.13, 12.63], [0.0, 0.0, 13.54], [-0.0, 2.57, 14.33], [-4.45, 5.12, 15.34], [-0.02, 0.02, 16.28], [-0.01, 2.58, 17.0], [-4.45, -2.21, 18.21], [-6.14, 3.56, 18.95], [-6.66, 1.28, 7.4], [-2.22, 3.84, 7.98], [-2.22, 6.41, 8.73], [-0.0, 5.12, 10.04], [-2.22, 3.84, 10.76], [-2.22, 6.4, 11.66], [0.0, 5.13, 12.63], [-2.22, 3.85, 13.54], [-2.22, -1.28, 14.33], [-6.66, 1.3, 15.34], [-2.21, 3.86, 16.26], [-2.23, -1.27, 17.0], [-0.3, 4.97, 18.21], [-2.75, 3.57, 18.94], [-2.85, 1.65, 30.9], [-4.46, 4.43, 30.9], [-6.07, 1.65, 30.9], [-0.37, 0.22, 31.0], [-4.46, -0.39, 31.0], [-1.88, 4.06, 31.0], [-2.24, -1.27, 30.0], [-0.02, 2.58, 30.0], [-6.1, 3.53, 28.53], [-4.45, 0.68, 28.53], [-2.81, 3.53, 28.53], [-1.82, 1.06, 28.57], [-4.45, -2.07, 28.57], [-0.42, 4.91, 28.57], [-0.01, 2.58, 27.33], [-2.24, -1.27, 27.33], [-2.78, 1.61, 26.05], [-4.45, 4.51, 26.06], [-6.13, 1.62, 26.05], [-0.4, 0.24, 26.05], [-4.45, -0.42, 26.05], [-1.85, 4.08, 26.05], [-2.23, -1.26, 24.81], [-0.01, 2.58, 24.81], [-6.1, 3.53, 23.55], [-4.45, 0.67, 23.54], [-2.8, 3.53, 23.54], [-1.83, 1.07, 23.55], [-4.45, -2.09, 23.55], [-0.41, 4.91, 23.55], [-0.01, 2.58, 22.26], [-2.23, -1.27, 22.25], [-2.74, 1.59, 21.05], [-4.45, 4.55, 21.06], [-6.16, 1.59, 21.06], [-0.46, 0.28, 21.14], [-4.45, -0.51, 21.14], [-1.77, 4.12, 21.14], [-2.23, -1.26, 19.72], [-0.01, 2.58, 19.72]], "relaxed_positions_A": [[-2.22, 1.28, 7.4], [-4.44, -0.0, 7.98], [-4.44, 2.56, 8.73], [-2.22, 1.27, 10.04], [-4.44, -0.0, 10.76], [-4.44, 2.56, 11.66], [-2.22, 1.28, 12.63], [-4.44, 0.0, 13.54], [-4.44, 2.57, 14.3], [-2.25, 1.3, 15.36], [-4.45, -0.03, 16.28], [-4.45, 2.57, 16.92], [-1.96, 1.14, 18.22], [-4.45, 0.62, 18.96], [-4.44, 5.12, 7.4], [-6.66, 3.84, 7.98], [-6.66, -1.29, 8.73], [-4.44, 5.12, 10.04], [-0.0, 7.69, 10.76], [-0.0, 2.56, 11.66], [-4.44, 5.13, 12.63], [0.0, 0.0, 13.54], [-0.0, 2.57, 14.35], [-4.45, 5.11, 15.36], [-0.04, 0.03, 16.28], [-0.02, 2.58, 17.05], [-4.45, -2.23, 18.22], [-6.14, 3.55, 18.96], [-6.66, 1.28, 7.4], [-2.22, 3.84, 7.98], [-2.22, 6.41, 8.73], [-0.0, 5.12, 10.04], [-2.22, 3.84, 10.76], [-2.22, 6.4, 11.66], [0.0, 5.13, 12.63], [-2.22, 3.85, 13.54], [-2.22, -1.28, 14.35], [-6.65, 1.3, 15.36], [-2.2, 3.88, 16.28], [-2.24, -1.27, 17.05], [-0.29, 4.98, 18.22], [-2.76, 3.55, 18.96], [-2.84, 1.65, 30.94], [-4.45, 4.43, 30.94], [-6.06, 1.65, 30.94], [-0.36, 0.21, 31.04], [-4.45, -0.39, 31.03], [-1.88, 4.06, 31.04], [-2.23, -1.27, 30.04], [-0.01, 2.57, 30.04], [-6.1, 3.53, 28.57], [-4.45, 0.68, 28.57], [-2.8, 3.53, 28.57], [-1.82, 1.06, 28.61], [-4.45, -2.08, 28.61], [-0.42, 4.9, 28.61], [-0.01, 2.58, 27.37], [-2.23, -1.27, 27.37], [-2.77, 1.6, 26.09], [-4.44, 4.51, 26.09], [-6.13, 1.61, 26.09], [-0.39, 0.23, 26.09], [-4.45, -0.43, 26.09], [-1.85, 4.08, 26.09], [-2.23, -1.27, 24.84], [-0.01, 2.58, 24.84], [-6.1, 3.53, 23.58], [-4.45, 0.66, 23.58], [-2.79, 3.53, 23.58], [-1.82, 1.06, 23.58], [-4.45, -2.08, 23.58], [-0.41, 4.91, 23.58], [-0.01, 2.57, 22.31], [-2.23, -1.27, 22.31], [-2.74, 1.59, 21.1], [-4.45, 4.55, 21.09], [-6.16, 1.59, 21.09], [-0.46, 0.27, 21.15], [-4.45, -0.51, 21.15], [-1.78, 4.12, 21.15], [-2.23, -1.27, 19.76], [-0.01, 2.57, 19.77]], "largest_force_eV_per_A": 0.016}, "run_times": ["structure search with the learned potential PET-MAD and D3 (82 atoms): 235 s on 16 vCPUs (AMD EPYC).", "r²SCAN+rVV10 relaxation of a slab in our DFT code, 7 runs (40 to 82 atoms): 61 to 330 s each on 16 vCPUs (AMD EPYC, Intel Xeon).", "r²SCAN+rVV10 single point of a slab in our DFT code, 7 runs (40 to 82 atoms): 35 to 267 s each on 16 vCPUs (AMD EPYC, Intel Xeon)."]}